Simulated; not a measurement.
{"material": "amorphous SiO₂/largely crystalline HfO₂ with an oxide layer of 75% Al and 25% Gd", "family": "dipole layers between amorphous silica and largely crystalline hafnia", "design": {"dopant": "Al", "codopant": "Gd", "share": 25}, "added_cations_1e14_per_cm2": {"Al": 5.44, "Gd": 1.81}, "method": "Learned potentials made this structure. NEP89 quenched the two films, and PET-MAD relaxed them, and then, with every mass set to 25 u, melted the middle of the stack at 5000 K, held it at 3200 K for 4.5 ps, cooled it to 1400 K in 9 ps and then to 100 K, and relaxed it. r²SCAN in VASP at 420 eV (PAW, Γ point, dipole correction) then relaxed it for up to 12 steps, towards 0.12 eV/Å. Atoms tagged 0 stayed where the potentials put them, and those tagged 2 moved as one body. A threshold shift is the vacuum step of a blank, which is the same stack with a layer of HfO₂, less this stack's. The learned potential is poor for open 4f shells, so it melted Y in place of Gd, and only the DFT relaxation tells the two apart. There Gd is trivalent, with its 4f electrons held in the core, so their levels are left out of the gap. Our DFT code has no PAW file of Eu, Gd or Yb with 4f in the core, so VASP calculated these cells. The undoped ones are our DFT code's.", "check_against_measurements": "This method missed its check: for six elements, differences between mean shifts were 0.32 V off, where 0.25 was allowed and predicting no change gives 0.44. That supports a large change's direction, and not its size. The other quantities are unchecked. Measured with Al alone, in other stacks: +40 mV for each 10¹⁴/cm² (Suarez-Segovia et al., IEEE Electron Device Letters), and +0.12 V for 0.56 nm of its oxide (Zheng et al., IEEE Transactions on Electron Devices, 2022). Measured with Gd alone, in other stacks: about −0.35 V from a cap of unknown dose, though +0.11 V without the gate's silicon overlayer (Caraveo-Frescas et al., Applied Physics Letters, 2012).", "limits": "There is no silicon channel, gate metal or fixed charge, and the layer was put at the interface by hand. The potentials have no explicit long-range electrostatics. PET-MAD's energies favour large dipoles more than r²SCAN's do, so it probably exaggerates differences between layers. The slab's free faces can set its gap. The melt's height is fixed by an assumed volume for each oxide, which the added thickness mostly repeats.", "note": "This is one small glass. Its step scatters from glass to glass by 0.6 to 1.2 V, depending on the layer, so only the mean of many is a prediction. A state's shares are of its weight inside VASP's PAW spheres, and another division would give other shares.", "zero_of_the_shifts": "The blank only adds HfO₂ to HfO₂, which should shift nothing, yet its vacuum step lies 0.26 ± 0.05 V from that of the stack with no layer, for an unknown cause. So the zero of these shifts is unsure by about that much, and those from the blank were mostly more negative than the measured ones. This layer's mean shift is negative from the blank and positive from the stack with no layer, so the calculation doesn't show which way it moves a threshold.", "threshold_shift_of_all_cells_V": {"mean": -0.094, "standard_error": 0.076, "cells": 127, "mean_from_the_stack_with_no_layer": 0.171}, "r2SCAN": {"vacuum_step_hafnia_less_silica_eV": -1.57, "slab_gap_eV": 4.33, "highest_filled_state_shares": {"O": 0.94, "Si": 0.0, "Hf": 0.06, "Gd": 0.0, "Al": 0.0}, "lowest_empty_state_shares": {"O": 0.13, "Si": 0.0, "Hf": 0.86, "Gd": 0.0, "Al": 0.0}, "threshold_shift_V": 0.399, "largest_force_left_eV_per_angstrom": 0.085, "dopants": {"Al": {"effective_coordination_number": 4.22, "oxygen_bond_angstrom": 1.794, "share_of_its_oxygens_on_Si": 0.38, "share_of_its_oxygens_on_Hf": 0.67}, "Gd": {"effective_coordination_number": 5.28, "oxygen_bond_angstrom": 2.25, "share_of_its_oxygens_on_Si": 0.3, "share_of_its_oxygens_on_Hf": 0.7}}, "Si_O_Si_bridges": 42, "oxygens_on_one_Si": 12, "O_O_bonds": 0}, "structure_from_the_learned_potentials": {"cell_angstrom": [10.5, 10.5, 29.0], "elements": "O O O O O Si Si O O O O O O O Si O O Si O O O Si Si Si Si O O Si O O O Si O Si O O O O O O O Si O O O Si O Si O O Si Si O O Si O Si O O Si Si O O O Si O Si O O Si O Si Hf Hf Hf Hf Hf O O O O Hf O O Hf O Hf Hf Hf O O O O Hf O Hf O O O O O O O O O O O O O O O Hf Hf O Hf O Hf O O O Hf O Hf O O O O Hf O Hf O Hf Hf Hf O O O O O O O O O Hf O O Gd O O Al O Al O O O O Al O Al O Al Gd Al O", "tags": "11101111001111100001111010001011000001101101100001000001001011000110000121212121212221212211122211122221221121121221221211112211111121221221221111111111111111111111", "positions_angstrom": [[7.769, 7.221, 11.546], [2.424, 7.971, 10.904], [2.448, 4.648, 10.145], [6.349, 4.383, 5.954], [7.04, 8.881, 9.624], [2.312, 8.038, 12.52], [1.915, 5.99, 14.665], [5.232, 6.94, 11.713], [3.03, 7.819, 6.306], [0.044, 4.913, 8.684], [10.361, 0.471, 9.866], [7.884, 2.653, 12.425], [7.917, 9.754, 12.155], [6.954, 4.79, 11.381], [1.035, 0.916, 10.835], [4.617, 9.996, 6.475], [5.6, 1.878, 5.96], [1.66, 4.864, 8.741], [2.139, 3.711, 7.708], [3.67, 8.711, 13.238], [8.21, 8.382, 14.449], [7.662, 3.358, 11.022], [2.471, 9.032, 9.65], [7.954, 4.515, 6.218], [6.526, 6.286, 11.012], [3.749, 8.804, 8.655], [10.024, 2.492, 7.64], [2.183, 3.877, 6.088], [6.587, 2.594, 10.107], [4.959, 3.397, 8.034], [5.895, 9.419, 13.806], [0.93, 0.004, 13.6], [3.728, 3.622, 5.658], [8.817, 10.15, 6.354], [9.662, 0.844, 5.623], [1.021, 2.878, 5.492], [1.15, 9.013, 8.653], [2.158, 6.575, 13.153], [6.383, 6.391, 9.398], [2.187, 6.271, 8.146], [0.444, 5.377, 14.776], [2.824, 3.242, 10.886], [5.723, 0.973, 8.433], [9.528, 8.593, 10.253], [2.336, 10.447, 10.498], [6.803, 7.678, 8.505], [1.872, 5.429, 5.679], [10.202, 9.527, 9.137], [5.679, 7.827, 7.336], [4.835, 1.316, 14.114], [5.149, 3.364, 6.406], [10.038, 2.383, 6.012], [9.385, 9.998, 7.856], [8.171, 4.303, 7.834], [5.798, 0.552, 6.851], [4.02, 2.396, 10.18], [9.48, 3.697, 8.582], [8.848, 3.365, 5.472], [0.414, 0.841, 12.346], [4.233, 8.568, 7.141], [8.05, 8.682, 10.924], [9.019, 3.39, 10.104], [7.244, 10.468, 6.471], [8.555, 5.945, 5.702], [9.135, 7.288, 6.421], [1.451, 2.429, 10.595], [5.307, 2.342, 9.208], [8.223, 7.359, 7.78], [0.26, 7.228, 6.599], [1.817, 6.752, 6.634], [8.934, 8.699, 5.62], [7.559, 9.665, 13.776], [1.024, 1.275, 23.092], [5.251, 4.684, 19.426], [3.619, 3.026, 22.007], [2.412, 3.17, 18.17], [8.867, 6.525, 21.984], [6.09, 1.582, 17.653], [2.502, 4.774, 21.711], [9.008, 7.954, 17.709], [7.747, 4.776, 21.699], [3.546, 2.908, 14.358], [4.989, 3.03, 23.48], [7.432, 10.02, 23.517], [6.284, 1.274, 23.103], [1.156, 6.576, 19.074], [3.62, 6.527, 22.004], [10.414, 4.824, 19.374], [8.865, 10.025, 21.983], [2.176, 3.023, 23.528], [0.087, 0.015, 15.012], [8.387, 5.795, 15.856], [3.857, 2.936, 19.639], [6.284, 4.775, 23.1], [10.234, 3.025, 23.459], [1.028, 4.773, 23.094], [6.405, 2.992, 19.751], [3.874, 6.435, 20.003], [3.011, 4.835, 14.961], [5.029, 1.282, 21.521], [5.029, 8.276, 21.52], [7.433, 6.525, 23.514], [2.174, 6.526, 23.52], [3.922, 10.062, 19.843], [7.748, 8.275, 21.696], [10.276, 1.279, 21.502], [8.247, 2.91, 15.832], [5.27, 3.772, 14.845], [10.277, 8.279, 21.504], [2.93, 2.32, 16.316], [9.03, 2.946, 19.794], [6.285, 8.273, 23.098], [7.804, 6.385, 17.974], [7.432, 3.026, 23.516], [1.028, 8.276, 23.091], [3.627, 4.966, 17.954], [3.617, 10.028, 22.003], [4.988, 10.028, 23.475], [3.697, 7.827, 17.936], [2.173, 10.026, 23.524], [1.648, 0.721, 16.282], [9.148, 6.49, 19.812], [5.352, 1.069, 19.431], [9.657, 10.047, 19.785], [10.235, 6.526, 23.458], [4.988, 6.527, 23.48], [9.122, 1.349, 17.647], [5.15, 8.36, 19.44], [8.96, 4.603, 17.951], [9.892, 4.316, 16.051], [6.352, 4.572, 17.668], [10.309, 1.411, 19.357], [8.865, 3.026, 21.984], [10.332, 8.295, 19.025], [2.501, 1.278, 21.709], [10.276, 4.774, 21.506], [6.399, 9.852, 19.348], [2.503, 8.279, 21.71], [5.027, 4.78, 21.521], [1.173, 9.204, 17.546], [10.232, 10.031, 23.457], [7.748, 1.275, 21.705], [1.096, 3.192, 19.731], [7.568, 2.84, 18.043], [6.312, 6.561, 19.403], [6.427, 7.249, 16.779], [4.941, 5.543, 16.038], [3.297, 9.88, 15.915], [0.239, 2.356, 15.739], [7.385, 7.109, 15.253], [1.499, 1.282, 18.193], [9.244, 1.313, 15.778], [1.128, 8.984, 13.09], [3.119, 3.34, 12.463], [7.975, 0.514, 14.631], [2.337, 7.117, 15.76], [2.589, 8.509, 16.759], [0.916, 4.425, 17.502], [2.832, 6.432, 18.628], [5.872, 6.69, 14.37], [5.26, 7.806, 13.199], [6.801, 2.407, 14.19], [4.074, 10.24, 14.276], [2.36, 0.708, 14.071]]}, "structure_after_r2SCAN": {"cell_angstrom": [10.5, 10.5, 29.0], "elements": "O O O O O Si Si O O O O O O O Si O O Si O O O Si Si Si Si O O Si O O O Si O Si O O O O O O O Si O O O Si O Si O O Si Si O O Si O Si O O Si Si O O O Si O Si O O Si O Si Hf Hf Hf Hf Hf O O O O Hf O O Hf O Hf Hf Hf O O O O Hf O Hf O O O O O O O O O O O O O O O Hf Hf O Hf O Hf O O O Hf O Hf O O O O Hf O Hf O Hf Hf Hf O O O O O O O O O Hf O O Gd O O Al O Al O O O O Al O Al O Al Gd Al O", "tags": "11101111001111100001111010001011000001101101100001000001001011000110000121212121212221212211122211122221221121121221221211112211111121221221221111111111111111111111", "positions_angstrom": [[7.713, 7.181, 11.523], [2.551, 7.783, 10.783], [2.39, 4.546, 10.159], [6.349, 4.383, 5.954], [7.024, 8.868, 9.627], [2.542, 7.689, 12.397], [2.22, 5.623, 14.484], [5.243, 6.586, 11.698], [3.03, 7.819, 6.306], [0.044, 4.913, 8.684], [10.35, 0.434, 9.922], [8.03, 2.474, 12.345], [8.018, 9.634, 12.151], [7.17, 4.712, 11.337], [1.029, 0.778, 10.934], [4.617, 9.996, 6.475], [5.6, 1.878, 5.96], [1.66, 4.864, 8.741], [2.139, 3.711, 7.708], [3.887, 8.371, 13.134], [8.494, 7.98, 14.274], [7.719, 3.231, 10.99], [2.474, 8.954, 9.643], [7.954, 4.515, 6.218], [6.582, 6.132, 10.947], [3.749, 8.804, 8.655], [10.024, 2.492, 7.64], [2.183, 3.877, 6.088], [6.496, 2.578, 10.177], [4.959, 3.397, 8.034], [6.108, 9.038, 13.83], [1.126, -0.444, 13.535], [3.728, 3.622, 5.658], [8.817, 10.15, 6.354], [9.662, 0.844, 5.623], [1.021, 2.878, 5.492], [1.15, 9.013, 8.653], [2.431, 6.193, 12.959], [6.419, 6.344, 9.352], [2.187, 6.271, 8.146], [0.785, 4.918, 14.591], [2.806, 3.141, 10.885], [5.723, 0.973, 8.433], [9.53, 8.516, 10.192], [2.321, 10.314, 10.567], [6.803, 7.678, 8.505], [1.872, 5.429, 5.679], [10.202, 9.527, 9.137], [5.679, 7.827, 7.336], [5.041, 0.967, 13.908], [5.149, 3.364, 6.406], [10.038, 2.383, 6.012], [9.385, 9.998, 7.856], [8.171, 4.303, 7.834], [5.798, 0.552, 6.851], [3.912, 2.286, 10.062], [9.48, 3.697, 8.582], [8.848, 3.365, 5.472], [0.444, 0.484, 12.432], [4.233, 8.568, 7.141], [8.07, 8.615, 10.883], [9.043, 3.248, 10.051], [7.244, 10.468, 6.471], [8.555, 5.945, 5.702], [9.135, 7.288, 6.421], [1.416, 2.312, 10.822], [5.27, 2.321, 9.202], [8.223, 7.359, 7.78], [0.26, 7.228, 6.599], [1.817, 6.752, 6.634], [8.934, 8.699, 5.62], [7.773, 9.29, 13.751], [1.568, 0.694, 22.857], [5.723, 4.108, 19.222], [4.163, 2.445, 21.772], [2.864, 2.656, 18.019], [9.411, 5.944, 21.749], [6.572, 1.044, 17.442], [3.046, 4.193, 21.477], [9.52, 7.371, 17.535], [8.292, 4.195, 21.464], [3.849, 2.613, 14.216], [5.534, 2.449, 23.246], [7.976, 9.439, 23.282], [6.828, 0.693, 22.868], [1.623, 5.989, 18.93], [4.164, 5.946, 21.77], [10.87, 4.259, 19.157], [9.409, 9.444, 21.748], [2.72, 2.442, 23.293], [0.375, -0.482, 14.999], [8.728, 5.321, 15.683], [4.355, 2.374, 19.432], [6.828, 4.194, 22.866], [10.778, 2.444, 23.224], [1.572, 4.192, 22.859], [6.897, 2.439, 19.552], [4.385, 5.917, 19.78], [3.355, 4.522, 14.858], [5.573, 0.701, 21.287], [5.574, 7.695, 21.285], [7.977, 5.945, 23.28], [2.719, 5.945, 23.286], [4.453, 9.47, 19.598], [8.292, 7.694, 21.461], [10.82, 0.698, 21.267], [8.642, 2.441, 15.718], [5.577, 3.394, 14.72], [10.821, 7.698, 21.269], [3.27, 1.909, 16.104], [9.534, 2.39, 19.585], [6.83, 7.692, 22.864], [8.281, 5.857, 17.795], [7.976, 2.446, 23.282], [1.572, 7.696, 22.857], [4.037, 4.417, 17.815], [4.161, 9.448, 21.769], [5.532, 9.448, 23.241], [4.163, 7.234, 17.653], [2.718, 9.445, 23.29], [2.01, 0.331, 16.088], [9.623, 5.897, 19.619], [5.874, 0.469, 19.214], [10.093, 9.49, 19.6], [10.779, 5.946, 23.223], [5.532, 5.946, 23.245], [9.583, 0.825, 17.471], [5.685, 7.767, 19.183], [9.396, 4.072, 17.752], [10.294, 3.826, 15.865], [6.789, 4.039, 17.482], [10.776, 0.833, 19.154], [9.41, 2.445, 21.749], [10.81, 7.728, 18.887], [3.045, 0.697, 21.474], [10.821, 4.193, 21.271], [6.915, 9.276, 19.124], [3.048, 7.698, 21.476], [5.571, 4.199, 21.286], [1.62, 8.621, 17.585], [10.776, 9.45, 23.223], [8.292, 0.694, 21.471], [1.576, 2.65, 19.541], [8.031, 2.325, 17.863], [6.805, 5.983, 19.231], [6.881, 6.832, 16.703], [5.319, 5.162, 15.952], [3.618, 9.481, 15.798], [0.601, 1.903, 15.506], [7.758, 6.682, 15.122], [1.958, 0.761, 18.007], [9.61, 0.826, 15.641], [1.308, 8.564, 12.98], [3.291, 3.194, 12.418], [8.26, 0.075, 14.632], [2.549, 6.81, 15.529], [2.972, 8.059, 16.634], [1.334, 3.866, 17.302], [3.283, 5.908, 18.462], [6.204, 6.332, 14.274], [5.468, 7.444, 13.171], [7.084, 1.972, 14.13], [4.317, 9.881, 14.136], [2.586, 0.244, 13.92]]}, "run_times": ["melt and quench of 2 cells with the learned potential PET-MAD, 64 runs (164 atoms): 2,095 to 5,584 s each on 4 vCPUs (AMD EPYC, Intel Xeon).", "r²SCAN relaxation in VASP, 128 runs (164 atoms): 663 to 18,390 s each on 16 vCPUs (AMD EPYC, Intel Xeon).", "HSE06 single point in VASP, 4 runs (164 atoms): 1,049 to 1,639 s each on 16 vCPUs (AMD EPYC, Intel Xeon)."]}